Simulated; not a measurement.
{"formula": "Ba3SrSi2", "space_group": "Pmc2_1", "property": "second-order optical susceptibility", "method": {"name": "r²SCAN perturbation theory to third order, for the electrons at low frequency with the ions held", "program": "The DFT code, with our own scripts for the figures over directions", "known_error": "The error of these figures isn't known, since our tests against measurement counted no such run."}, "notes": ["The response has local fields but no excitons, and keeps r²SCAN's own gap, which is about 0.4 eV on its k-mesh, though a mesh can miss the band edges."], "caution": "Some of these results are doubtful; see the notes after them.", "values": {"powder_d_pm_per_V": null, "largest_d_with_pump_and_harmonic_polarised_alike_pm_per_V": null}, "structure": {"cell": {"a": 5.372, "b": 10.114, "c": 8.278}, "sites": [["Ba", "2a", 0, 0.0798, 0], ["Ba", "2a", 0, 0.3345, 0.3673], ["Ba", "2b", 0.5, 0.1685, 0.6642], ["Sr", "2b", 0.5, 0.4166, 0.0308], ["Si", "2a", 0, 0.3514, 0.7741], ["Si", "2b", 0.5, 0.1528, 0.2586]], "relaxed_in": "r²SCAN", "starting_structure": "a calculated one from the Alexandria database"}, "ground_state": {"method": "r²SCAN", "program": "dft", "energy_above_hull_meV_per_atom": 34, "magnetic_order": "none"}, "notes_on_the_results": {"notes": ["This run failed a check, so its figures are only in these notes, as calculated, and aren't given as values. In r²SCAN the least direct gap is only 0.41 eV, under our limit of 0.7 eV, below which a response of third order depends strongly on the gap, and may not be converged.", "d = χ⁽²⁾/2 in pm/V, with x, y and z along a, b and c: d₃₃ = −370, d₃₂ = −103, d₃₁ = −39.8, and symmetry gives the rest.", "Kurtz and Perry's root mean square over orientations, as for a powder, is 192 pm/V. With the pump and its harmonic polarised alike, d reaches 370 pm/V, along c.", "The electrons' refractive index at low frequency is 3.827 for light polarised along a, 3.903 along b and 3.968 along c. Miller's ratio, the powder's d over the cube of the mean susceptibility of 14.2, is 0.067 pm/V. The run bounds its own numerical error at 0.30 pm/V in an entry of d.", "The remaining notes are on the crystal's structure and ground state.", "In r²SCAN, a gap as narrow as this crystal's is often half the real one, or less."]}, "run_times": {"this_property": ["r²SCAN DFPT Raman tensors and χ⁽²⁾ with their ground state (12 atoms, 45 k-points, 576-point k-mesh for the density and further k-points of its own for the field's response): 31 min on 16 vCPUs (Intel Xeon)."]}}